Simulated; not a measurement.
{"what": "One Ar atom of 50 eV hits a monolayer of MoS₂, at 30° from the normal, as an ion from a plasma would", "aimed_at": "point 2 of an evenly scattered sequence, travelling at 36° from the x axis", "series": "Other records change one of the energy, the projectile, the angle, the aim and the surface.", "method": "Born–Oppenheimer dynamics on r²SCAN forces from plane-wave PAW DFT in VASP, at a cutoff of 400 eV, with the PAW files S_GW, Mo_sv_GW and Ar_GW, the Γ point, Gaussian smearing of 0.08 eV and no dipole correction. Our script moved the atoms by velocity Verlet, with a varying time step. The slab was relaxed in r²SCAN, to forces of 0.01 eV/Å, and starts at rest, with no thermal or zero-point motion. The Ar arrives as a neutral atom with 50 eV far from the surface, and stands for an ion that has been neutralised on its way in. Atoms over 7.1 Å to the side of the first contact have a weak friction, which takes up what would have spread sideways, unless the projectile has touched them or they're off their sites. Spin-polarised states are tried as atoms come loose. They're also tried every 70 steps while a bond is broken. From 265 fs on, up to 32 more trials come every four steps while a recoil of B, C, N, O, S, Se, Mo or W that has been torn from its bonds has no moment, or has come back with a high spin (when a lower one is tried), and up to 20 of them every ten steps while a bond is broken and there's no spin. A torn recoil counts as loose. If a trial's state is lower, and the atom or group that gains the moment is loose, that gets the difference back as motion, having been pulled back by too high a state. Otherwise the difference is lost. Whatever comes clear of the slab is taken out of the cell, and its energy is corrected for the rest of its way by calculating it and the slab apart. The run ends 60 fs after the last atom had 1 eV or was on its way out, or at a limit of time or steps. It goes on for up to 510 fs after the hardest collision while a halogen, or a projectile heavier than He, is driven in and most of the energy is potential, since it may then rebound. If a bond has changed, or the slab has gained or lost an atom, it's then relaxed with its back held, which is a sudden quench. Any fall to another spin state that VASP made by itself, between trials, counts in the total's error.", "surface": "The sheet has the bulk crystal's lattice, and hangs free. For this impact it was repeated sideways, to 2.25 times the area. The cell is Mo₃₆S₇₂, over 314 Å², and 3.1 Å thick.", "known_errors": "This is one trajectory, and no yield or mean. The first collision changes smoothly with the aim and the energy, but what leaves and what damage stays can change wholly with a shift of a few tenths of an Å, as a real surface's vibrations would bring. The surface is undamaged, where one under a plasma is soon disordered. The electrons stay in their ground state, so an ion's neutralisation energy and any heating of the electrons are left out. Along the part of its path that lies no more than 1 Å outside the slab, Lindhard and Scharff's formula puts the projectile's loss to them at 0.7 eV (1% of its energy), which is only a rough guide for so slow an atom. The usual cells' sizes and frictions were tested with the learned potential NEP89 and a ZBL repulsion, on 780 impacts of Ar at 25 to 75 eV on 13 surfaces, against cells of about 800 to 1,500 atoms, which for the amorphous ones were wider but no deeper. The projectile's fate was the same in 97%, and the energy that it kept differed by a mean 0.4% of the impact's. Where either cell lost an atom off its top, both lost as many in about 70%. The counts of broken bonds differed by 28% of their mean. The sheet has no substrate, which would stiffen it, and could catch or send back what passes through. This sort of impact hasn't been checked against measurements.", "depths": "Depths count down from the host's top, which is the highest atom of its own elements in the slab at rest, outside any loose molecule, and are negative above that. Bonds are judged by distance.", "first_atoms_near_the_line_of_flight_in_r²SCAN": [{"atom": "S", "depth_Å": 0.0, "off_the_line_by_Å": 0.43, "bonded_to": "3 Mo", "its_shortest_bond_Å": 2.4, "Bader_charge_e": -0.65}, {"atom": "Mo", "depth_Å": 1.56, "off_the_line_by_Å": 0.61, "bonded_to": "6 S", "its_shortest_bond_Å": 2.4, "Bader_charge_e": 1.29}, {"atom": "S", "depth_Å": 3.11, "off_the_line_by_Å": 1.81, "bonded_to": "3 Mo", "its_shortest_bond_Å": 2.4, "Bader_charge_e": -0.65}, {"atom": "S", "depth_Å": 3.11, "off_the_line_by_Å": 1.56, "bonded_to": "3 Mo", "its_shortest_bond_Å": 2.4, "Bader_charge_e": -0.65}], "the_hardest_collision": {"about": "The step with the greatest force on the projectile, before anything had left. Its potential energy counts from the slab at rest and the projectile far away, and is a single point in each method on r²SCAN's structures.", "fs": 20.5, "depth_Å": -0.99, "nearest_atom": "S", "distance_Å": 1.37, "r²SCAN_force_eV_per_Å": 66.5, "the_projectile's_kinetic_energy_eV": 16.79, "potential_energy_eV": {"r²SCAN": 22.23, "r²SCAN+rVV10": 22.06, "PBEsol": 21.34, "RPBE": 22.74}, "the_methods'_spread": "1.40 eV, which is 3% of the impact's energy"}, "afterwards": {"about": "The slab was relaxed in r²SCAN to forces of 0.04 eV/Å, which can leave a few tenths of an eV of strain. The lasting energy is that of this slab, and of each atom or group that was taken out, relaxed and at rest, over the untouched slab's and the free projectile's. The other methods' are single points on r²SCAN's structures. One k-point couples the damage to its periodic images, so each method's value includes +0.02 eV, by which a shifted 2×2 mesh changes r²SCAN's on the same structures. Places are given less the layer's own drift and ripples.", "lasting_energy_eV (negative is downhill)": {"r²SCAN": 12.57, "r²SCAN+rVV10": 13.23, "PBEsol": 13.9, "RPBE": 10.64}, "methods_on_its_sign": "they agree", "starting_places_with_no_like_atom_within_1_Å": "3 S"}, "starting_structure": {"about": "36 atoms at and beneath the first contact, relaxed in r²SCAN. All places are in Cartesian Å, with x and y from the aim, and z from the host's top. The line of flight crosses x = y = 0 at z = 2.00.", "cell": [[-19.039, 0.0, 0.0], [-9.52, -16.488, 0.0], [0.0, 0.0, 17.1]], "r²SCAN_gap_on_these_k-points_eV": 1.78, "atoms": ["S 0.51 0.84 0.00", "S -1.08 -1.91 0.00", "S -2.66 0.84 0.00", "S 2.10 -1.91 0.00", "S -1.08 3.59 0.00", "S 3.68 0.84 0.00", "S 2.10 3.59 0.00", "S -4.25 -1.91 0.00", "S 0.51 -4.66 0.00", "S -2.66 -4.66 0.00", "S -4.25 3.59 0.00", "S 5.27 -1.91 0.00", "S -5.83 0.84 0.00", "S 3.68 -4.66 0.00", "Mo 0.51 -0.99 -1.56", "Mo -1.08 1.75 -1.56", "Mo -2.66 -0.99 -1.56", "Mo 2.10 1.75 -1.56", "Mo -1.08 -3.74 -1.56", "Mo 3.68 -0.99 -1.56", "Mo 2.10 -3.74 -1.56", "Mo -4.25 1.75 -1.56", "Mo 0.51 4.50 -1.56", "Mo -2.66 4.50 -1.56", "Mo -4.25 -3.74 -1.56", "Mo 5.27 1.75 -1.56", "Mo -5.83 -0.99 -1.56", "S 0.51 0.84 -3.11", "S -1.08 -1.91 -3.11", "S -2.66 0.84 -3.11", "S 2.10 -1.91 -3.11", "S -1.08 3.59 -3.11", "S 3.68 0.84 -3.11", "S 2.10 3.59 -3.11", "S -4.25 -1.91 -3.11", "S 0.51 -4.66 -3.11"]}, "run_times": ["r²SCAN relaxation in VASP (108 atoms): 1,553 s on 32 vCPUs (AMD EPYC).", "single points of a free atom or molecule in VASP, in several spin states (r²SCAN), 3 runs (1 to 2 atoms): 32 to 58 s each on 16 vCPUs (AMD EPYC, Intel Xeon).", "a leg of a r²SCAN trajectory in VASP, 15 runs (109 atoms): 3,411 to 11,725 s each on 32 vCPUs (AMD EPYC, Intel Xeon).", "single points in VASP (r²SCAN, r²SCAN+rVV10, PBEsol, RPBE), 3 runs (105 to 109 atoms): 809 to 1,070 s each on 32 vCPUs (AMD EPYC, Intel Xeon).", "single points of a free atom or molecule in VASP, in several spin states (r²SCAN, r²SCAN+rVV10, PBEsol, RPBE), 3 runs (1 to 2 atoms): 54 to 187 s each on 16 vCPUs (AMD EPYC).", "r²SCAN relaxation in VASP, after an impact (105 atoms): 4,311 s on 32 vCPUs (Intel Xeon).", "r²SCAN relaxation in VASP, after an impact (2 atoms): 113 s on 4 vCPUs (Intel Xeon).", "single point in VASP (r²SCAN), 2 runs (105 to 108 atoms): 1,203 to 1,267 s each on 32 vCPUs (AMD EPYC, Intel Xeon).", "r²SCAN single point in VASP, with Bader's charges by critic2 (108 atoms): 309 s on 32 vCPUs (AMD EPYC)."]}